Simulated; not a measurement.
{"formula": "CoPdO4", "space_group": "P2_1/c", "property": "Bader charges", "method": {"name": "r²SCAN+U (U = 2.3 eV on Co), with Bader's analysis of the density", "program": "our DFT code", "known_error": "In our tests on over 100 crystals, our DFT code's and VASP's mean charges of an element differed by 0.01 e in the median, and by about 0.3 e at most, in perchlorates, where our DFT code's match a calculation with all the electrons."}, "notes": ["A Bader charge is not an oxidation state: in a salt it's usually smaller, and in an alloy it also counts how the atoms share the space.", "Our own script averages the atoms' charges, and gives any maximum of the density on a bond between two like atoms of a non-metal or metalloid to those atoms.", "Electrons between the atoms, as in an electride, count as an atom's unless the density has a maximum there.", "The remaining notes are on the crystal's structure and ground state.", "r²SCAN+U can choose the wrong magnetic order, or give one to a crystal that really has none."], "caution": "The crystal's structure or ground state is in some doubt; see the notes after the results.", "structure": {"cell": {"a": 5.177, "b": 4.516, "c": 5.174, "beta": 110.26}, "sites": [["Co", "2a", 0, 0, 0], ["Pd", "2d", 0.5, 0, 0.5], ["O", "4e", 0.1219, 0.1669, 0.3561], ["O", "4e", 0.3578, 0.6446, 0.6201]], "relaxed_in": "r²SCAN+U (U = 2.3 eV on Co)", "starting_structure": "a calculated one from the Alexandria database"}, "values": {"mean_charges_e": {"Co": 1.64, "Pd": 1.63, "O": -0.82}, "mean_basin_volumes_Å3": {"Co": 6.9, "Pd": 10.4, "O": 9.9}}, "ground_state": {"method": "r²SCAN+U", "program": "our DFT code", "energy_above_hull_meV_per_atom": 99, "magnetic_order": "ferromagnetic"}, "notes_on_the_results": {"notes": ["The remaining notes are on the crystal's structure and ground state.", "The crystal comes out as a metal with its U, which suits insulators: a U favours moments, and an order of charges or orbitals that would open a gap can be missed."]}, "run_times": {"this_property": ["Our DFT code, r²SCAN+U single point with Bader charges (12 atoms, 768 k-points, spin-polarised): 1.8 min on 16 vCPUs (Intel Xeon)."]}}